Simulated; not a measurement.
{"formula": "C16H16Cl2GaNO3", "space_group": "P-1", "property": "electric field gradients and quadrupole couplings", "method": {"name": "r²SCAN+rVV10", "program": "dft", "known_error": "In our tests on 74 crystals, 83 quadrupole couplings of various elements lay typically 10% from the measured ones, and within 25% four times in five, though small ones can be far off."}, "notes": ["The gradients are for atoms at rest. Vzz is the tensor's principal value of largest size. A coupling is the size of eQVzz/h, for the isotope's tabulated quadrupole moment Q (Stone, IAEA, INDC(NDS)-0833, 2021). A site's number counts its element's sites in the structure's order.", "Our tests had no ²H, and no ¹⁴N in a molecule. Where water or a CH₃, NH₃ or NH₄ group turns, a measured coupling is an average, and can be far smaller."], "caution": "Some of these results are doubtful; see the notes after them.", "values": {"sites": {"N": {"Vzz_1e21_V_per_m2": -3.79, "asymmetry": 0.95, "isotope": "14N", "quadrupole_coupling_size_MHz": 1.87, "highest_NQR_line_MHz": 1.85}, "H1": {"Vzz_1e21_V_per_m2": 2.87, "asymmetry": 0.08, "isotope": "2H", "quadrupole_coupling_size_MHz": 0.198, "highest_NQR_line_MHz": 0.153}, "H2": {"Vzz_1e21_V_per_m2": 2.91, "asymmetry": 0.08, "isotope": "2H", "quadrupole_coupling_size_MHz": 0.201, "highest_NQR_line_MHz": 0.155}, "H3": {"Vzz_1e21_V_per_m2": 2.94, "asymmetry": 0.07, "isotope": "2H", "quadrupole_coupling_size_MHz": 0.203, "highest_NQR_line_MHz": 0.156}, "H4": {"Vzz_1e21_V_per_m2": 2.67, "asymmetry": 0.08, "isotope": "2H", "quadrupole_coupling_size_MHz": 0.185, "highest_NQR_line_MHz": 0.142}, "H5": {"Vzz_1e21_V_per_m2": 2.94, "asymmetry": 0.04, "isotope": "2H", "quadrupole_coupling_size_MHz": 0.203, "highest_NQR_line_MHz": 0.155}, "H6": {"Vzz_1e21_V_per_m2": 2.87, "asymmetry": 0.09, "isotope": "2H", "quadrupole_coupling_size_MHz": 0.199, "highest_NQR_line_MHz": 0.153}, "H7": {"Vzz_1e21_V_per_m2": 2.93, "asymmetry": 0.07, "isotope": "2H", "quadrupole_coupling_size_MHz": 0.202, "highest_NQR_line_MHz": 0.155}, "H8": {"Vzz_1e21_V_per_m2": 2.9, "asymmetry": 0.04, "isotope": "2H", "quadrupole_coupling_size_MHz": 0.201, "highest_NQR_line_MHz": 0.153}, "H9": {"Vzz_1e21_V_per_m2": 2.74, "asymmetry": 0.05, "isotope": "2H", "quadrupole_coupling_size_MHz": 0.189, "highest_NQR_line_MHz": 0.144}, "H10": {"Vzz_1e21_V_per_m2": 2.87, "asymmetry": 0.04, "isotope": "2H", "quadrupole_coupling_size_MHz": 0.198, "highest_NQR_line_MHz": 0.151}, "H11": {"Vzz_1e21_V_per_m2": 2.8, "asymmetry": 0.06, "isotope": "2H", "quadrupole_coupling_size_MHz": 0.193, "highest_NQR_line_MHz": 0.148}, "H12": {"Vzz_1e21_V_per_m2": 2.91, "asymmetry": 0.08, "isotope": "2H", "quadrupole_coupling_size_MHz": 0.201, "highest_NQR_line_MHz": 0.155}, "H13": {"Vzz_1e21_V_per_m2": 2.57, "asymmetry": 0.04, "isotope": "2H", "quadrupole_coupling_size_MHz": 0.178, "highest_NQR_line_MHz": 0.135}, "H14": {"Vzz_1e21_V_per_m2": 2.7, "asymmetry": 0.07, "isotope": "2H", "quadrupole_coupling_size_MHz": 0.187, "highest_NQR_line_MHz": 0.144}, "H15": {"Vzz_1e21_V_per_m2": 2.79, "asymmetry": 0.08, "isotope": "2H", "quadrupole_coupling_size_MHz": 0.193, "highest_NQR_line_MHz": 0.149}, "H16": {"Vzz_1e21_V_per_m2": 2.69, "asymmetry": 0.08, "isotope": "2H", "quadrupole_coupling_size_MHz": 0.186, "highest_NQR_line_MHz": 0.143}, "Ga": {"Vzz_1e21_V_per_m2": -14.2, "asymmetry": 0.06, "isotope": "69Ga", "quadrupole_coupling_size_MHz": 58.8, "highest_NQR_line_MHz": 29.4}, "C1": {"Vzz_1e21_V_per_m2": 2.33, "asymmetry": 0.19}, "C2": {"Vzz_1e21_V_per_m2": 2.47, "asymmetry": 0.23}, "C3": {"Vzz_1e21_V_per_m2": 2.87, "asymmetry": 0.17}, "C4": {"Vzz_1e21_V_per_m2": -2.37, "asymmetry": 0.33}, "C5": {"Vzz_1e21_V_per_m2": 3.66, "asymmetry": 0.53}, "C6": {"Vzz_1e21_V_per_m2": 2.52, "asymmetry": 0.47}, "C7": {"Vzz_1e21_V_per_m2": 1.29, "asymmetry": 0.66}, "C8": {"Vzz_1e21_V_per_m2": 2.33, "asymmetry": 0.28}, "C9": {"Vzz_1e21_V_per_m2": -0.62, "asymmetry": 0.35}, "C10": {"Vzz_1e21_V_per_m2": 2.35, "asymmetry": 0.24}, "C11": {"Vzz_1e21_V_per_m2": -3.2, "asymmetry": 0.07}, "C12": {"Vzz_1e21_V_per_m2": -2.73, "asymmetry": 0.62}, "C13": {"Vzz_1e21_V_per_m2": -5.13, "asymmetry": 0.72}, "C14": {"Vzz_1e21_V_per_m2": 2.4, "asymmetry": 0.15}, "C15": {"Vzz_1e21_V_per_m2": -3.05, "asymmetry": 0.56}, "C16": {"Vzz_1e21_V_per_m2": 4.26, "asymmetry": 0.09}, "O1": {"Vzz_1e21_V_per_m2": 13.2, "asymmetry": 0.57, "isotope": "17O", "quadrupole_coupling_size_MHz": 8.18, "highest_NQR_line_MHz": 2.32}, "O2": {"Vzz_1e21_V_per_m2": 13.7, "asymmetry": 0.63, "isotope": "17O", "quadrupole_coupling_size_MHz": 8.48, "highest_NQR_line_MHz": 2.38}, "O3": {"Vzz_1e21_V_per_m2": 17.5, "asymmetry": 0.71, "isotope": "17O", "quadrupole_coupling_size_MHz": 10.8, "highest_NQR_line_MHz": 3.01}, "Cl1": {"Vzz_1e21_V_per_m2": 35.9, "asymmetry": 0.1, "Vzz_axis": "towards a neighbouring C", "isotope": "35Cl", "quadrupole_coupling_size_MHz": 70.9, "highest_NQR_line_MHz": 35.5}, "Cl2": {"Vzz_1e21_V_per_m2": 36.2, "asymmetry": 0.07, "Vzz_axis": "towards a neighbouring C", "isotope": "35Cl", "quadrupole_coupling_size_MHz": 71.4, "highest_NQR_line_MHz": 35.8}}}, "structure": {"cell": {"a": 7.404, "b": 10.075, "c": 11.498, "alpha": 96.33, "beta": 94.31, "gamma": 110.88}, "sites": [["N", "2i", 0.209, 0.2537, 0.4028], ["H", "2i", 0.0497, 0.8524, 0.802], ["H", "2i", 0.0934, 0.7059, 0.9507], ["H", "2i", 0.1005, 0.5569, 0.0782], ["H", "2i", 0.0997, 0.0575, 0.297], ["H", "2i", 0.1292, 0.4037, 0.7204], ["H", "2i", 0.0987, 0.8423, 0.3317], ["H", "2i", 0.1851, 0.6846, 0.4588], ["H", "2i", 0.1357, 0.5314, 0.6257], ["H", "2i", 0.2575, 0.3771, 0.9247], ["H", "2i", 0.3409, 0.5594, 0.7284], ["H", "2i", 0.331, 0.6726, 0.2599], ["H", "2i", 0.3536, 0.7832, 0.6591], ["H", "2i", 0.3673, 0.2823, 0.8259], ["H", "2i", 0.3908, 0.0716, 0.21], ["H", "2i", 0.4096, 0.9539, 0.0878], ["H", "2i", 0.3859, 0.8884, 0.8519], ["Ga", "2i", 0.3321, 0.3801, 0.5553], ["C", "2i", -0.0105, 0.655, 0.8726], ["C", "2i", 0.035, 0.2618, 0.2114], ["C", "2i", 0.1184, 0.4918, 0.1438], ["C", "2i", 0.1665, 0.3259, 0.3128], ["C", "2i", 0.1694, 0.1152, 0.3842], ["C", "2i", 0.1701, 0.8837, 0.4211], ["C", "2i", 0.2146, 0.0306, 0.4638], ["C", "2i", 0.2175, 0.7965, 0.4912], ["C", "2i", 0.2219, 0.4779, 0.6682], ["C", "2i", 0.248, 0.558, 0.2452], ["C", "2i", 0.2701, 0.4758, 0.3311], ["C", "2i", 0.306, 0.0883, 0.5809], ["C", "2i", 0.309, 0.2892, 0.9093], ["C", "2i", 0.3143, 0.8532, 0.6058], ["C", "2i", 0.3593, -0.0041, 0.6499], ["C", "2i", 0.4871, 0.0248, 0.1686], ["O", "2i", 0.3425, 0.2197, 0.6286], ["O", "2i", 0.3855, 0.5321, 0.4337], ["O", "2i", 0.4563, 0.0616, 0.7581], ["Cl", "2i", 0.1082, 0.1256, 0.9078], ["Cl", "2i", 0.4951, 0.3148, 0.0261]], "relaxed_in": "r²SCAN+rVV10", "starting_structure": "a measured one from the Crystallography Open Database"}, "ground_state": {"method": "r²SCAN+rVV10", "program": "dft", "energy_above_hull_meV_per_atom": 261, "magnetic_order": "none"}, "notes_on_the_results": {"notes": ["By Löwdin's projections, Cl1's p orbital along the axis of Vzz holds 1.27 electrons, and the two across it 1.95 each on average; Cl2's p orbital along the axis of Vzz holds 1.27 electrons, and the two across it 1.95 each on average. These counts move charge from anions to cations, so they compare only between sites with like neighbours, and to about 0.03 electron. In our tests such counts followed large changes of a gradient, but not always those of about 10%.", "Where the asymmetry is near 1, Vzz's sign and axis say little.", "The remaining notes are on the crystal's structure and ground state.", "Its volume ends 5% smaller than in the measured structure from which it began. The calculation leaves out thermal and zero-point expansion.", "In our tests on crystals of molecules, so narrow a gap in r²SCAN+rVV10 was typically 25 to 40% narrower than HSE06's, which may itself be too narrow."]}, "run_times": {"this_property": ["r²SCAN+rVV10 single point with electric field gradients (78 atoms, 60 k-points): 67 s on 16 vCPUs (Intel Xeon).", "r²SCAN+rVV10 single point (78 atoms, 60 k-points): 89 s on 16 vCPUs (Intel Xeon).", "Together these used 42 vCPU-minutes."]}}